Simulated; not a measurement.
{"formula": "Fe4Rh5Cu", "space_group": "P4/mmm", "property": "optical response and colour of a metal", "method": {"name": "r²SCAN", "program": "dft", "known_error": "In our tests on 21 metals, its reflectance near 633 nm missed the measured one by 4 percentage points in the median, but by 19 to 28 in copper, TiN and AuAl₂, and in an earlier test by 38 in VN."}, "notes": ["The spectrum is that of independent particles, without local fields or spin–orbit coupling. The free electrons' damping isn't calculated, but taken as 0.1 eV. The transitions between bands are smeared by 0.1 eV, and their lifetimes, which would smooth peaks and dips, are left out.", "A reflectance is a flat surface's at normal incidence, and the colour is that of its mirror reflection in daylight. They and ε are means over polarisations. The film is free-standing and has that mean ε, and the sunlight is AM1.5G. The sphere is far smaller than the wavelength, and a value for a range is a mean over photon energy.", "These are the figures of the magnetic order that is given, and can change much with that order. The plasma energy and colour can be far off if the moments are false.", "The lowest plasmon is taken as the first energy at which ε₁ rises through zero with an ε₂ under 2, or under 5 if that zero is sharp.", "The remaining notes are on the crystal's structure and ground state.", "r²SCAN puts the magnetic metals Cr, Fe and Co too low in energy beside many of their compounds, so one that has been made can seem unstable, most of all where that element is among its competing phases.", "r²SCAN can give a metal moments that are too large, or that the real one lacks, and can choose the wrong order."], "caution": "The crystal's structure or ground state is in some doubt; see the notes after the results.", "structure": {"cell": {"a": 3.003, "c": 14.717}, "sites": [["Fe", "2g", 0, 0, 0.1024], ["Fe", "2g", 0, 0, 0.3078], ["Rh", "1c", 0.5, 0.5, 0], ["Rh", "2h", 0.5, 0.5, 0.2017], ["Rh", "2h", 0.5, 0.5, 0.4002], ["Cu", "1b", 0, 0, 0.5]], "relaxed_in": "r²SCAN", "starting_structure": "a calculated one from the Alexandria database"}, "values": {"unscreened_plasma_energy_of_free_electrons_eV": 4.98, "least_unscreened_plasma_energy_over_polarisations_eV": 4.56, "polarisation_of_plasmon_and_onset": "across c", "lowest_plasmon_eV": null, "interband_onset_eV": null, "reflectance_percent": {"450 nm": 60, "550 nm": 60, "633 nm": 60, "650 nm": 60}, "permittivity_at_633_nm": {"ε1": 3.2, "ε2": 33}, "interband_ε2": {"0.5 eV": 15, "0.75 eV": 20, "1 eV": 27, "1.25 eV": 35, "1.5 eV": 31, "2 eV": 32, "3 eV": 22, "5 eV": 6.3}, "colour_CIELAB": {"L*": 82, "a*": 0, "b*": 0, "C*": 0}, "sunlight_absorbed_by_an_opaque_piece_percent": 40, "daylight_through_a_10_nm_film_percent": 14, "width_of_hyperbolic_range_eV": 0.0, "absorption_of_a_small_sphere_in_water_um2_per_um3": {"400 to 700 nm": 9.6, "700 to 1350 nm": 3.7}, "mean_interband_ε2_from_800_to_2500_nm": 27}, "ground_state": {"method": "r²SCAN", "program": "dft", "energy_above_hull_meV_per_atom": 9, "magnetic_order": "ferromagnetic"}, "notes_on_the_results": {"notes": ["The free electrons' plasma energy is 4.98 eV (5.2 across c and 4.6 along c). The plasmon is given for light polarised across c, where the crystal conducts best. That polarisation's ε₁ first rises through zero at 0.80 eV, but with an ε₂ of 25 that is too damped to count as a plasmon. That polarisation has no plasmon up to 24 eV.", "Up to 8 eV, the mean ε₂ of the transitions between bands has a local peak of 36 at 1.2 eV. For light polarised across c, the ε₂ of the transitions between bands is already over 1 at 0.3 eV, the lowest energy that is looked at, so no onset is given.", "The absorption of a small sphere of it in water has no strong, clear peak between 0.5 and 5 eV, but rises to 78 μm² per μm³ by 5 eV. The sphere's plasmon needs ε₁ near −3.5 and a small ε₂.", "From 2.42 eV to 2.50 eV, ε₁ is negative for one polarisation and positive for another. But to count as hyperbolic it has to be larger in size than ε₂ in both, and no such range is 0.05 eV wide. Within that stretch it comes nearest at 2.48 eV, where ε is −2.4 + 26i across c and 0.08 + 27i along c.", "The remaining notes are on the crystal's structure and ground state.", "The ground state leaves out spin–orbit coupling, which is strong on Rh, and can change or remove the moments, and with them the order and any gap."]}, "run_times": {"this_property": ["r²SCAN single point with independent-particle optics (10 atoms, 676 k-points, 338-point k-mesh for the optics, 182 bands, k·p interpolation between the k-points, spin-polarised): 6.4 min on 4 vCPUs (AMD EPYC)."]}}